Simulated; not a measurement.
{"reaction": "SeH(OtBu) → Se + tBuOH", "what": "Reductive elimination of H–OtBu from (tert-butoxo)hydridoselenium, in the gas", "ligands": {"OtBu": "tert-butoxo"}, "about": "Each species is calculated as one uncharged molecule in vacuum, in its lowest form found, whatever its form in a real solid, liquid or vapour. Molecules are chosen to fill series, and some have never been made.", "series": ["Reductive elimination of H–OtBu from MH(OtBu), in the gas", "Reductive elimination of H–X from SeHX, in the gas"], "method": {"program": "The DFT code, in Gaussian basis sets, with all electrons and scalar relativity (X2C).", "structures": "Shapes, conformers and spins were searched with the learned potential OrbMol-v2. The lowest few of each spin were then relaxed in PBE0-D3(BJ), which also gave the harmonic vibrations. That used x2c-TZVPPall on C and H, and the energies' basis on other atoms.", "energies": "Single points on those structures, each with a search for lower electronic states, in x2c-TZVPPall (quadruple zeta from K on) with added diffuse functions, and with no counterpoise correction. Open shells are unrestricted, and so is a singlet where that lowers it. Each species has the spin that is lowest in ωB97M-V, which is the main method. ωB97M(2) is a double hybrid.", "CCSD(T)": "On restricted Hartree–Fock orbitals, in x2c-TZVPPall, plus MP2's change on going to x2c-QZVPPall with added diffuse functions. Hf to Hg instead have cc-pwCVTZ-PP and cc-pwCVQZ-PP, with core potentials. The valence is correlated, with any shells just under it, and the rest is frozen. It isn't extrapolated to a complete basis.", "thermal_terms": "An ideal gas at 1 bar, of rigid rotors with PBE0-D3(BJ)'s unscaled harmonic vibrations. The entropy of modes under about 100 cm⁻¹ is damped by Grimme's formula. Only one conformer counts, so entropies and free energies of floppy molecules are rough. All the methods share these terms, and the spin–orbit shift.", "charges_and_bond_orders": "Intrinsic charges and spin populations come from the DFT code's own form of intrinsic atomic orbitals, and bond orders are Wiberg–Mayer indices in similar orbitals.", "spin_orbit_coupling": "Only degenerate radicals' first-order lowering is counted, from their PBE0 orbitals, or for a free atom from the DFT code's built-in PBE atom."}, "check_against_measurements": "This reaction counts as unchecked, as the check had too few cases like it. On 16 measured enthalpies of reductive elimination (of H2, CH4, SiH4 or a halogen, mostly from groups 13 and 14), ωB97M-V is off by a mean of 11 kJ/mol (3.7%), and passes the marks that were set beforehand.", "check_of_the_search": "Of 139 random reactions that were searched again, with 2.5 times the effort and other random starts, 0 of 263 species and 2 of 32 saddles came out over 4 kJ/mol lower. The largest fall in a barrier was 41 kJ/mol (13%). The reaction enthalpies moved by a mean of 0.1 kJ/mol (0.04%). That leaves out 1 whose repeat hadn't ended.", "products_less_reactants": {"enthalpy_at_298_K_kJ_per_mol": {"ωB97M-V": 86.6, "PBE0-D3(BJ)": 96.3, "r²SCAN-D4": 101.3, "ωB97M(2)": 97.1, "CCSD(T)": 87.3}, "agreement": "The 5 values agree on its sign. They span 15 kJ/mol, or 17% of ωB97M-V's.", "its_parts_kJ_per_mol": {"ωB97M-V electronic energy": 90.5, "spin–orbit shift": -12.1, "PBE0-D3(BJ) zero-point energy": 6.3, "heating to 298 K": 1.9}, "PBE0-D3(BJ)_entropy_at_298_K_J_per_mol_K": 124, "ωB97M-V_Gibbs_energy_at_1_bar_kJ_per_mol": {"298 K": 50, "500 K": 24, "700 K": -1}, "D3(BJ)_dispersion's_part_of_PBE0's_value_kJ_per_mol": 9.6}, "barrier": {"path": "One step, in the reactant's spin, in which a hydrogen moves from the centre to the ligand, which leaves. No other mechanism was searched, and one may be faster. No saddle in the product's spin was searched, nor the crossing to it, so the real rate may be higher or lower by powers of ten.", "search": "It's the lowest found in 24 tries with the learned potential OrbMol-v2, refined in PBE0-D3(BJ). Only the potential's own saddle, which lies close by, was followed downhill to both sides.", "check_against_measurements": "This reaction counts as unchecked, as the check had too few cases like it. A check on 9 measured activation energies (of β-hydride elimination from alkyls of B, Al and Ga, and of the decay of SiH4, Si2H6 and GeH4) missed its marks, as only 5 gave a saddle in PBE0. With ωB97M-V added for such saddles, 9 of the same cases give one, and ωB97M-V is off by a mean of 10 kJ/mol (6.3%), and most on Si2H6, whose saddle lies under its products. Its changes between like molecules are 83% off, and too few are clear for a verdict.", "notes": ["The saddle is a singlet, and leads to products of that spin or to their complex. Reaching the triplet product needs a change of spin, and a saddle in that spin may lie lower."], "from_the_separate_reactants_to_the_saddle_without_tunnelling": {"enthalpy_at_298_K_kJ_per_mol": {"ωB97M-V": 166.7, "PBE0-D3(BJ)": 161.0, "r²SCAN-D4": 153.5, "ωB97M(2)": 163.1, "CCSD(T)": 159.7}, "agreement": "The 5 values agree on its sign. They span 13 kJ/mol, or 8% of ωB97M-V's.", "its_parts_kJ_per_mol": {"ωB97M-V electronic energy": 173.6, "spin–orbit shift": 0.0, "PBE0-D3(BJ) zero-point energy": -6.4, "heating to 298 K": -0.5}, "PBE0-D3(BJ)_entropy_at_298_K_J_per_mol_K": -2, "ωB97M-V_Gibbs_energy_at_1_bar_kJ_per_mol": {"298 K": 167, "500 K": 168, "700 K": 169}, "D3(BJ)_dispersion's_part_of_PBE0's_value_kJ_per_mol": -0.2}, "saddle_in_PBE0-D3(BJ)": {"imaginary_wavenumber_cm⁻¹": 1529, "breaking": [{"bond": "Se–H", "length_Å": 1.59, "order": 0.6}, {"bond": "Se–O", "length_Å": 1.98, "order": 0.85}], "forming": [{"bond": "O–H", "length_Å": 1.309, "order": 0.31}], "moving_hydrogen's_intrinsic_charge_e": 0.28, "centre's_intrinsic_charge_e": -0.08, "atoms_Å": "Se 0.000 0.000 0.000; H -0.327 -0.964 -1.221; C -2.781 -1.751 -0.586; C -1.632 -2.453 0.112; C -1.715 -2.306 1.615; C -1.548 -3.913 -0.303; O -0.353 -1.920 -0.327; H -3.727 -2.201 -0.284; H -2.803 -0.692 -0.327; H -2.690 -1.845 -1.670; H -1.682 -1.251 1.895; H -2.652 -2.725 1.986; H -0.886 -2.823 2.098; H -0.694 -4.397 0.171; H -1.442 -3.999 -1.385; H -2.457 -4.435 -0.001"}}, "rates": {"method": "Transition-state theory for this one path, with no tunnelling or recrossing. It's capped where the step or its reverse would outrun the collisions of hard spheres 5 Å across. No saddle in the product's spin was searched, nor the crossing to it, so the real rate may be higher or lower by powers of ten. It's the forward rate alone, in the high-pressure limit, so a small molecule at a reactor's pressure can be far slower, and a surface far faster. The rates aren't checked against measurements, and an error of 10 kJ/mol changes one 8-fold at 300 °C. The methods share their entropies, whose error can be tenfold too, and isn't in the spread.", "200 °C": {"log10_of_the_rate_per_s": {"ωB97M-V": -5.6, "PBE0-D3(BJ)": -4.9, "r²SCAN-D4": -4.1, "ωB97M(2)": -5.2, "CCSD(T)": -4.8}, "spread_across_methods_in_powers_of_ten": 1.5, "in_ωB97M-V": {"set_by": "the saddle", "ΔH_kJ_per_mol": 166, "log10_of_the_prefactor_of_exp(−ΔH/RT)_per_s": 12.8}}, "300 °C": {"log10_of_the_rate_per_s": {"ωB97M-V": -2.3, "PBE0-D3(BJ)": -1.8, "r²SCAN-D4": -1.1, "ωB97M(2)": -2.0, "CCSD(T)": -1.6}, "spread_across_methods_in_powers_of_ten": 1.2, "in_ωB97M-V": {"set_by": "the saddle", "ΔH_kJ_per_mol": 165, "log10_of_the_prefactor_of_exp(−ΔH/RT)_per_s": 12.8}}, "400 °C": {"log10_of_the_rate_per_s": {"ωB97M-V": 0.0, "PBE0-D3(BJ)": 0.5, "r²SCAN-D4": 1.1, "ωB97M(2)": 0.3, "CCSD(T)": 0.6}, "spread_across_methods_in_powers_of_ten": 1.0, "in_ωB97M-V": {"set_by": "the saddle", "ΔH_kJ_per_mol": 165, "log10_of_the_prefactor_of_exp(−ΔH/RT)_per_s": 12.8}}}, "species": [{"species": "SeH(OtBu)", "name": "(tert-butoxo)hydridoselenium", "formula": "C4H10OSe", "spin": "singlet", "starts_relaxed": {"by the learned potential": 32, "by DFT, until clearly higher": 1}, "in_PBE0-D3(BJ)": {"bonds_to_the_centre": [{"ligand": "H", "count": 1, "distances_Å": {"Se–H": 1.476}, "bond_order": 0.96, "relaxed_force_constant_N_per_m": 325, "ligand's_intrinsic_charge_e": 0.06}, {"ligand": "OtBu", "count": 1, "distances_Å": {"Se–O": 1.793}, "bond_order": 0.89, "relaxed_force_constant_N_per_m": 339, "ligand's_intrinsic_charge_e": -0.32}], "angles_degrees": {"H–Se–O": [97]}, "centre's_charge_e": {"intrinsic": 0.26, "Bader": 0.58}, "dipole_moment_D": 1.58, "highest_filled_level_eV": -6.59, "orbital_gap_eV": 5.62, "zero_point_energy_kJ_per_mol": 350.0, "entropy_at_298_K_J_per_mol_K": 377, "strongest_harmonic_infrared_bands_[cm⁻¹,km/mol]": [[912, 32], [1209, 89], [1390, 54], [3132, 38], [3141, 60]], "atoms_Å": "Se 0.000 0.000 0.000; H -0.002 0.742 1.276; C -3.907 0.529 -0.876; C -2.782 -0.223 -0.186; C -2.961 -0.197 1.320; C -2.687 -1.646 -0.708; O -1.612 0.537 -0.572; H -4.864 0.047 -0.671; H -3.951 1.559 -0.519; H -3.747 0.544 -1.955; H -2.995 0.831 1.683; H -3.892 -0.693 1.599; H -2.142 -0.719 1.819; H -1.850 -2.173 -0.246; H -2.548 -1.645 -1.790; H -3.600 -2.196 -0.476"}}, {"species": "Se", "name": "selenium atom", "formula": "Se", "spin": "triplet", "⟨S²⟩_in_ωB97M-V": 2.003, "spins_tried": ["singlet", "triplet"], "electronic_energies_of_other_low_spins_over_this_one_kJ_per_mol": {"broken-symmetry singlet (a mixture of spins, with ⟨S²⟩ = 1.01 in ωB97M-V)": {"ωB97M-V": 37.3, "PBE0-D3(BJ)": 37.9, "r²SCAN-D4": 34.9, "ωB97M(2)": 42.4}}, "in_PBE0-D3(BJ)": {"centre's_intrinsic_spin_population": 2.0, "dipole_moment_D": 0.0, "highest_filled_level_eV": -6.86, "orbital_gap_eV": 2.66, "zero_point_energy_kJ_per_mol": 0.0, "entropy_at_298_K_J_per_mol_K": 177, "atoms_Å": "Se 0.000 0.000 0.000"}}, {"species": "tBuOH", "name": "tert-butanol", "formula": "C4H10O", "smiles": "CC(C)(C)O", "spin": "singlet"}], "run_times": ["search over shapes, conformers and spins, with the learned potential OrbMol-v2, 2 runs (15 to 16 atoms): 28 to 75 s each on 4 vCPUs (AMD EPYC).", "PBE0-D3(BJ) relaxations and vibrations, in the DFT code (16 atoms): 110 s on 8 vCPUs (AMD EPYC).", "single points in four functionals, with PBE0's charges and bond orders, in the DFT code, 2 runs (16 atoms): 88 to 171 s each on 8 vCPUs (AMD EPYC).", "PBE0-D3(BJ) relaxations and vibrations, in the DFT code, 2 runs (1 to 15 atoms): 22 to 30 s each on 4 vCPUs (AMD EPYC).", "single points in four functionals, with PBE0's charges and bond orders, in the DFT code, 3 runs (1 to 15 atoms): 11 to 38 s each on 4 vCPUs (AMD EPYC).", "CCSD(T) in a triple-zeta basis, and MP2 in a quadruple-zeta one, in the DFT code, 3 runs (15 to 16 atoms): 28 to 148 s each on 16 vCPUs (AMD EPYC).", "CCSD(T) in a triple-zeta basis, and MP2 in a quadruple-zeta one, in the DFT code (1 atoms): 7 s on 4 vCPUs (AMD EPYC).", "search for the saddle point, with the learned potential OrbMol-v2 (16 atoms): 128 s on 4 vCPUs (AMD EPYC).", "PBE0-D3(BJ) saddle search and vibrations, in the DFT code (16 atoms): 115 s on 8 vCPUs (AMD EPYC)."]}